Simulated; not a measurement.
{"property": "XPS core-level shifts at a defect", "host": "silicon", "formula": "Si", "space_group": "Fd-3m", "defect": "an interstitial C next to an interstitial H", "symbol": "C_i–H_i(-1)", "charge": -1, "series": ["Core-level shifts of C in silicon", "Core-level shifts of the host's atoms around an interstitial guest next to an interstitial H in silicon"], "method": "Every value is calculated by DFT, and not measured, in the plane-wave PAW program VASP 6.6.1. The cell has 216 sites, on a lattice from r²SCAN in our DFT code, with one mean-value k-point, a cutoff of 410 eV and the PAW files C, H and Si_GW. The start is the lowest state of this charge in an earlier search of many sites, shapes and spins, in r²SCAN and HSE06. Its relaxation is in the meta-GGA r²SCAN, as a closed shell. That state's bonds, charges and core levels are used to choose at most three atoms, within 5.5 Å of the defect. On that structure, r²SCAN, the screened hybrid HSE06 and the GGA PBEsol give each one's binding energy as the difference of two total energies (ΔSCF), without and with a whole core hole. Its electron leaves the cell, the valence electrons relax, and the atoms and the other core electrons are held. The hole has no spin, and there is no spin–orbit coupling. Such an energy holds a constant of the PAW file, so only its shift is given, from a reference in the same supercell. Our own code aligns each cell with the perfect one by its far atoms' core levels, and takes out the potential of a charged defect's images, as Kumagai and Oba's point charges (Phys. Rev. B 89, 195205) in the crystal's calculated static permittivity. The warm-ups start from neutral atoms' density, which in a charged cell draws a harmless warning from VASP's mixer (BRMIX).", "definitions": "A positive shift is to a higher binding energy. It's that between two peaks of one sample, with one Fermi level, in the limit of few defects. A defect that moves the Fermi level also moves all the peaks together, which isn't counted. A charged defect's own potential is counted, with no screening by free carriers or by a nearby defect of the other sign. The initial-state part is from the Kohn–Sham core level in the ground state, and the screening part is the rest, which is negative where the electrons screen the hole better than at the reference. The final state is the one that an SCF with a closed shell reached, and there are no satellites, widths or intensities. Few atoms lie beside a dilute defect, so a shift doesn't show that its peak could be seen. A small v is a vacancy.", "lab_check": "This method missed its lab check, whose mark was a mean miss of 25%. On 36 shifts of a host's atom with one or two known bonds changed, r²SCAN's mean miss was 0.63 eV, or 56% of the measured shifts' mean size (59% in HSE06 and 52% in PBEsol). Of the 34 that were measured at 0.3 eV or more, it gave 33 the right sign and 1 almost no shift, but it gave the smaller shift of Si–H in silicon the wrong sign. All are lines of O, C, Si, Ge or As, so no metal's line was checked, and none was measured at a lone defect in a bulk crystal. They are of the same bond at a surface, at an interface or in a film, where its strain, screening and charge differ. Our shift was too large in 13 of the 14 where our defect was charged (mostly O–H), and too small in 15 of the 22 where it was neutral. On 6 shifts between two forms of a guest, mostly in heavily doped or implanted samples, r²SCAN's mean miss was 2.55 eV (89%), with every sign right. Most of that miss is from two shifts in SiO₂ between forms of opposite charge, which it made about 2.5 times too large.", "known_error": "In our tests in r²SCAN, a cell about twice as large moved 35 shifts at 16 charged defects by a mean 0.02 eV (1.5% of their mean size) and at most 0.08, and 12 shifts at 6 neutral ones by a mean 0.04 eV (6%) and at most 0.15, at a deep defect in silicon. A cutoff of 600 eV with harder PAW files for the light elements moved 20 shifts by a mean 0.01 eV (0.7%). Like atoms' core levels in the perfect cells differ by up to 0.04 eV, and mostly by under 0.01, so a shift of under 0.1 eV means little. Searching 61 defects again, with three times the random moves, found a lower state at 7 of their 183 stable charges (4%).", "notes": ["H has no core level.", "With one k-point, atoms that should be alike beside a deep defect in silicon can differ in their places and shifts, and the most shifted of them is the one given. ", "In our tests on a few gas molecules, the frozen core of this PAW file for Si made Si 2p shifts about 10% larger than all-electron ΔSCF's in PySCF with bonds to F or Cl, and about 20% with bonds to O."], "lines": [{"line": "C 1s", "atom": "C1", "which": "the defect's own C", "neighbours_in_r²SCAN": "1 H at 1.10 Å and 3 Si at 1.88 to 1.89 Å", "against": "the line of C_Si(0) in the same crystal", "shift_eV": {"r²SCAN": -1.47, "HSE06": -1.58, "PBEsol": -1.39}, "agreement_between_methods": "The three methods agree on the sign. They span 0.19 eV, or 13% of their mean size.", "parts_in_r²SCAN_eV": {"initial_state": -1.91, "screening": 0.44}, "alignment_and_images_included_in_r²SCAN_eV": -0.15, "reference_sites_in_r²SCAN": [{"neighbours": "4 Si at 2.01 to 2.02 Å"}]}, {"line": "Si 2p", "atom": "Si3", "which": "the Si whose bonds the defect changes most, or one of several such, which is on or near a site of its own, 1.9 Å from the nearest part of the defect", "neighbours_in_r²SCAN": "1 C at 1.88 Å and 2 Si at 2.30 to 2.31 Å", "against": "the line of Si in the perfect crystal", "shift_eV": {"r²SCAN": -0.94, "HSE06": -1.02, "PBEsol": -0.82}, "agreement_between_methods": "The three methods agree on the sign. They span 0.20 eV, or 22% of their mean size.", "parts_in_r²SCAN_eV": {"initial_state": -0.72, "screening": -0.22}, "alignment_and_images_included_in_r²SCAN_eV": -0.18, "reference_sites_in_r²SCAN": [{"neighbours": "4 Si at 2.36 Å"}]}], "structure_in_r²SCAN": {"shape": "One C lies between the sites, with 1 H at 1.10 Å and 3 Si at 1.88 to 1.89 Å. One H lies between the sites, with 1 C at 1.10 Å and 6 Si at 2.33 to 2.72 Å. Those two atoms are 1.10 Å apart. Of the host's other atoms, these have drawn apart: Si–Si from 2.36 to 3.29 Å.", "largest_force_eV_per_Å": 0.03, "triplet_above_the_closed_shell_at_this_structure_and_k_point_eV": 0.44, "nearest_and_most_shifted_atoms": {"columns": "atom, x, y and z (Å from the defect's middle), and initial-state shift (eV; C 1s and Si 2p) from its own site in the perfect crystal, or for one of the defect's own atoms from its reference", "rows": ["C1 -0.022 -0.387 -0.391 -1.91", "H2 0.023 0.387 0.392 –", "Si3 -1.774 -0.166 -1.031 -0.72", "Si4 0.484 -1.882 0.631 -0.03", "Si5 0.697 0.597 -1.839 -0.21", "Si6 -1.092 2.031 2.096 -0.11", "Si7 1.765 -0.665 2.172 -0.33", "Si8 1.850 2.153 -0.576 -0.40", "Si9 -2.697 0.792 0.854 -0.59", "Si10 0.315 3.395 0.746 -0.15", "Si11 0.306 0.683 3.461 -0.13", "Si12 3.106 0.726 0.809 -0.25", "Si13 -2.574 -2.086 -2.011 -0.51", "Si14 -1.118 1.703 -2.946 -0.15", "Si15 1.722 -3.401 -0.634 -0.29", "Si16 1.802 -0.720 -3.375 -0.36", "Si17 -3.935 2.161 -0.543 -0.42", "Si18 -3.886 -0.710 -3.365 -0.37"]}, "references": {"C_Si(0)": "One C lies on a 4-fold site of Si, with 4 Si at 2.01 to 2.02 Å."}, "primitive_cell_Å": ["0.0000 2.7221 -2.7221", "-2.7221 -2.7221 0.0000", "0.0000 2.7221 2.7221"], "supercell_matrix": [[-3, -6, -3], [-3, 0, 3], [-3, 0, -3]], "nearest_image_Å": 16.3}, "run_times": ["r²SCAN relaxation in VASP, with core levels and a triplet's single point (218 atoms): 2,144 s on 16 vCPUs (AMD EPYC).", "r²SCAN relaxation of the perfect cell in VASP, with core levels and Bader charges (216 atoms): 645 s on 16 vCPUs (AMD EPYC).", "r²SCAN relaxation in VASP, with core levels, a triplet's single point and Bader charges (216 atoms): 1,351 s on 16 vCPUs (AMD EPYC).", "r²SCAN single point in VASP, and its Bader charges in critic2 (216 atoms): 600 s on 16 vCPUs (AMD EPYC).", "r²SCAN single points without a core hole and with each, in VASP, from a semilocal warm-up, 3 runs (216 to 218 atoms): 972 to 1,582 s each on 16 vCPUs (AMD EPYC).", "HSE06 single point without a core hole, in VASP, from a semilocal warm-up, 3 runs (216 to 218 atoms): 1,360 to 2,208 s each on 16 vCPUs (AMD EPYC).", "HSE06 single point with a core hole, in VASP, from a semilocal warm-up, 4 runs (216 to 218 atoms): 1,426 to 2,439 s each on 16 vCPUs (AMD EPYC).", "PBEsol single points without a core hole and with each, in VASP, from a semilocal warm-up, 3 runs (216 to 218 atoms): 415 to 1,725 s each on 16 vCPUs (AMD EPYC).", "PBEsol single point without a core hole, in VASP, from a semilocal warm-up (216 atoms): 205 s on 16 vCPUs (AMD EPYC)."]}